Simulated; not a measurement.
{"title": "On bare wurtzite ZnO(10-10), Al(C₂H₅)₃ converts the oxide: one Zn atom leaves with C₂H₅ ligands, and the rest of the reagent stays", "sort": "conversion", "process": "A model of a step in thermal atomic layer etching. Materials and reagents are varied systematically, so this pair needn't be a known or workable etch.", "surface": "bare wurtzite ZnO(10-10). The reacting atom is one of the top Zn atoms, chosen for its low coordination. It starts with 3 O as neighbours.", "notation": "Each energy is that of its equation's right side less the left, so it's negative where energy is released. What isn't in square brackets is a gas.", "series": [{"series": "On oxides, Al(C₂H₅)₃ converts the oxide: a metal atom leaves with C₂H₅ ligands, and the rest of the reagent stays", "what_changes": "the surface", "here": "bare wurtzite ZnO(10-10)"}], "method": {"slab": "The slab was cut from the bulk crystal, with 4 bilayers, of which the lowest 2 are held. Its back is bare and relaxed. For this record DFT relaxed all but the 64 held atoms of the slab's 128 (Zn₆₄O₆₄), in a periodic cell of 12.23 by 12.23 Å at 116° (1.34 nm²) that is 30 Å high.", "dft": "Plane-wave PAW DFT in our DFT code, with a cutoff of 570 eV (around which the plane waves fade out), the Γ point alone, Gaussian smearing of 0.02 eV and a dipole correction. Each gas is one molecule in a box, at the same cutoff. Structures were converged on r²SCAN+rVV10's own forces, to 0.03 eV/Å unless a doubt says otherwise, by our optimiser, in which a learned potential only chooses the next point. Each energy is then a single point with a search for lower electronic states, magnetic ones included. The values in HSE06-D3(BJ), rev-vdW-DF2, RPBE and ωB97M-V are such single points on r²SCAN+rVV10's structures, and not those methods' own minima or saddles. RPBE has no dispersion term, so can put a state that dispersion binds, as it does a large adsorbed molecule, far too high.", "search": "Each changed surface was searched with the potential PET-MAD-S 1.6, learned from r²SCAN without spin, with D3(BJ) added, in 432 relaxations from random starts, short hot dynamics, ligands placed anew and hops of anions. Only forms in which every ligand is whole and bonded to some metal atom or the new centre, and no other metal atom has moved by over 1.6 Å, were counted. Those counts include a deeper search, from new starts and with more moves of anions, for the surface with 1 Al in place of its Zn atom, and 1 C₂H₅ adsorbed. Molecules' shapes and spins were searched with the learned potential OrbMol-v2. DFT relaxed the lowest one or few of each, and its own lowest is given. A lower form may exist."}, "known_errors": ["This sort of step hasn't been checked against measurements on surfaces.", "A search with twice the effort and another seed led DFT to a form of one of the changed surfaces over 0.1 eV lower in 11 of 46 repeated cases (by up to 1.33 eV). Those repeats were made without any deeper search. On halides, slabs with 1.5 to 2.1 times the atoms changed 12 cases' energies by 0.076 eV on average (2.1% of their mean size), and by at most 0.22. VASP, on the same structures and where it found the same total moments, changed 26 cases' energies by 0.035 eV on average (1.3% of their mean size), and by at most 0.18. A finer k-mesh changed 24 cases' energies by 0.007 eV on average (0.2% of their mean size), and by at most 0.08.", "With two or more ligands on the atom, one search alone can miss a far lower form. ", "Molecules and crystals passed our check of the changes between like cases, against measured or tabulated enthalpies, which include the vibrations that these energies lack. r²SCAN+rVV10's mean errors, with their shares of the enthalpies' mean size, were 0.17 eV (5%) for 19 sublimations of halides, 0.10 eV (9%) for 13 gaseous dimers and adducts, 0.31 eV (33%) for 9 gas reactions that each exchange two to four F for Cl (half of it from InF₃ alone) and 0.33 eV (35%) for 4 reactions that form gaseous acetylacetonates. In the first two groups its values mostly lie above the enthalpies. On r²SCAN+rVV10's structures the four shares were 4, 8, 50 and 52% in HSE06-D3(BJ); 11, 10, 39 and 46% in rev-vdW-DF2; 43, 42, 41 and 53% in RPBE; 4, 5, 35 and 24% in ωB97M-V.", "Energies are electronic ones, extrapolated to no smearing, with no zero-point, thermal or entropy terms and no spin–orbit coupling. They hold for this slab and coverage, and the slab's size wasn't varied for this case.", "These are differences between minima. No barrier was calculated, nor any decomposition of the ligands, and each gas is the one written molecule, though some would condense or form larger ones.", "A conversion counts from the free reagent and the bare surface, so it includes the binding of all that stays. The merely adsorbed reagent may lie far lower, so a negative value doesn't show that the oxide is etched."], "values": [{"quantity": "energy of the conversion", "definition": "[the starting surface] + Al(C₂H₅)₃ → [the surface with 1 Al in place of its Zn atom, and 1 C₂H₅ adsorbed] + Zn(C₂H₅)₂", "eV": {"r²SCAN+rVV10": -2.84, "HSE06-D3(BJ)": -2.86, "rev-vdW-DF2": -2.82, "RPBE": -2.48, "ωB97M-V": -2.93}, "agreement": "The 4 methods with dispersion agree on the sign, and span 0.11 eV, or 4% of r²SCAN+rVV10's value. RPBE, without dispersion, has the same sign as r²SCAN+rVV10."}], "states": {"about": "All of these are r²SCAN+rVV10's, unless a key names another method. An atom's number is its place in the cell, and a bonded neighbour is any atom within about 1.3 times the sum of the covalent radii. A slab's gap and edges are those of the whole thin slab at its k-points, surface states and underside included, so they aren't the material's own. Where a molecule has no bound empty level, its LUMO is a state of its box. The dipole is the whole cell's, and is positive where its positive end is on top. Numbers differ from state to state. Positions are those of the reacting atom, its ligands and their bonded neighbours, or of the atoms around a vacancy, with the vacuum along +z.", "each": [{"state": "the starting surface", "formula": "Zn₆₄O₆₄", "bonded_neighbours_Å": {"Zn115": "O123 1.84, O107 1.91, O110 1.91"}, "bonds_that_tie_it_to_the_surface_Å": {"Zn115": [1.84, 1.91, 1.91]}, "bader_charges_e": {"Zn115": 1.25}, "gap_eV": {"r²SCAN+rVV10": 1.26, "HSE06-D3(BJ)": 2.55}, "band_edges_from_the_vacuum_eV": {"r²SCAN+rVV10": {"highest_filled": -5.91, "lowest_empty": -4.65}, "HSE06-D3(BJ)": {"highest_filled": -6.72, "lowest_empty": -4.17}}, "dipole_e_Å": -0.02, "positions_Å": "O107 -3.77 9.94 14.35; O110 -5.47 7.20 14.35; Zn115 -3.92 8.13 14.97; O123 -2.39 7.18 15.32"}, {"state": "Al(C₂H₅)₃", "formula": "AlC₆H₁₅", "bonded_neighbours_Å": {"Al1": "C9 1.96, C2 1.96, C16 1.96"}, "bader_charges_e": {"Al1": 2.32, "C16": -0.7}}, {"state": "the surface with 1 Al in place of its Zn atom, and 1 C₂H₅ adsorbed", "formula": "AlZn₆₃C₂H₅O₆₄", "other_starts_relaxed_by_dft_lie_higher_by_eV": [0.0, 0.18], "bonded_neighbours_Å": {"Al128": "O122 1.75, O110 1.83, O107 1.83, C129 1.97"}, "bonds_that_tie_it_to_the_surface_Å": {"Al128": [1.75, 1.83, 1.83]}, "ligands'_bonds_to_metal_atoms_Å": ["C₂H₅: C129–Al128 1.97"], "bader_charges_e": {"Al128": 2.5, "C129": -0.65, "sum over the ligands": -0.74}, "gap_eV": {"r²SCAN+rVV10": 1.31, "HSE06-D3(BJ)": 2.55}, "band_edges_from_the_vacuum_eV": {"r²SCAN+rVV10": {"highest_filled": -5.89, "lowest_empty": -4.58}, "HSE06-D3(BJ)": {"highest_filled": -6.7, "lowest_empty": -4.15}}, "dipole_e_Å": 0.01, "positions_Å": "O107 -3.81 9.79 14.36; O110 -5.37 7.30 14.43; O122 -2.59 7.31 15.09; Al128 -4.05 8.24 15.30; C129 -4.41 8.79 17.16; C130 -3.60 10.06 17.49; H131 -4.11 7.99 17.84; H132 -5.47 8.99 17.34; H133 -2.52 9.92 17.31; H134 -3.68 10.37 18.54; H135 -3.96 10.93 16.91"}, {"state": "Zn(C₂H₅)₂", "formula": "ZnC₄H₁₀", "bonded_neighbours_Å": {"Zn1": "C2 1.93, C9 1.93"}, "bader_charges_e": {"Zn1": 0.78, "C2": -0.31, "C9": -0.31}, "homo_lumo_gap_eV": {"r²SCAN+rVV10": 5.2, "HSE06-D3(BJ)": 5.58}, "positions_Å": "Zn1 8.42 9.21 7.42; C2 6.84 8.10 7.29; C3 7.07 6.62 7.60; H4 6.43 8.21 6.28; H5 6.08 8.51 7.96; H6 7.45 6.47 8.62; H7 7.80 6.17 6.93; H8 6.15 6.03 7.51; C9 10.00 10.31 7.57; C10 10.00 11.26 8.78; H11 10.11 10.88 6.64; H12 10.87 9.65 7.61; H13 9.93 10.71 9.72; H14 9.16 11.95 8.75; H15 10.92 11.86 8.82"}]}, "run_times": ["r²SCAN+rVV10 relaxation in our DFT code, with the learned potential PET-MAD choosing the steps, 4 runs (128 to 135 atoms): 30 to 186 s each on 16 vCPUs (AMD EPYC, Intel Xeon).", "r²SCAN+rVV10 single point in our DFT code, with a search for lower electronic states, 4 runs (128 to 135 atoms): 71 to 218 s each on 16 vCPUs (AMD EPYC, Intel Xeon).", "search for low forms with the learned potential PET-MAD and D3(BJ), 3 runs (129 to 135 atoms): 1,508 to 2,845 s each on 16 vCPUs (AMD EPYC).", "search for low forms with the learned potential PET-MAD and D3(BJ), 2 runs (128 to 129 atoms): 1,570 to 2,413 s each on 32 vCPUs (AMD EPYC).", "rev-vdW-DF2 single point in our DFT code, with a search for lower electronic states, 2 runs (128 to 135 atoms): 40 to 97 s each on 16 vCPUs (AMD EPYC, Intel Xeon).", "RPBE single point in our DFT code, with a search for lower electronic states, 2 runs (128 to 135 atoms): 31 to 113 s each on 16 vCPUs (AMD EPYC, Intel Xeon).", "HSE06-D3(BJ) single point in our DFT code, with a search for lower electronic states (128 atoms): 13 s on one H200.", "ωB97M-V single point in our DFT code, with a search for lower electronic states, 2 runs (128 to 135 atoms): 30 to 60 s each on one H100.", "search for a molecule's low forms with the learned potential OrbMol-v2, 2 runs (15 to 22 atoms): 43 to 101 s each on 8 vCPUs (AMD EPYC).", "r²SCAN+rVV10 relaxation of a molecule in our DFT code, with the learned potential OrbMol-v2 choosing the steps, 2 runs (15 to 22 atoms): 21 to 56 s each on 16 vCPUs (AMD EPYC).", "r²SCAN+rVV10 single point of a molecule in our DFT code, with a search for lower electronic states, 2 runs (15 to 22 atoms): 51 to 109 s each on 8 vCPUs (AMD EPYC).", "rev-vdW-DF2 single point of a molecule in our DFT code, with a search for lower electronic states, 2 runs (15 to 22 atoms): 36 to 58 s each on 8 vCPUs (AMD EPYC).", "RPBE single point of a molecule in our DFT code, with a search for lower electronic states, 2 runs (15 to 22 atoms): 18 to 29 s each on 8 vCPUs (AMD EPYC).", "HSE06-D3(BJ) single point of a molecule in our DFT code, with a search for lower electronic states, 2 runs (15 to 22 atoms): 11 to 13 s each on one H200.", "ωB97M-V single point of a molecule in our DFT code, with a search for lower electronic states, 2 runs (15 to 22 atoms): 20 to 29 s each on one H200.", "HSE06-D3(BJ) single point in our DFT code, with a search for lower electronic states (135 atoms): 19 s on one H100."]}